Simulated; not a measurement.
{"formula": "ZnSb2F12", "space_group": "P-1", "property": "shifts of the vibrations at Γ with pressure", "method": {"name": "harmonic modes at Γ, from force constants by displacements in r²SCAN+rVV10, in cells with 2% less and more volume, with the shape and atoms relaxed", "program": "The DFT code, with our own scripts for the modes and their slopes", "known_error": "In our tests on 14 insulators without moments, half of 62 measured slopes, all under 10 cm⁻¹ per GPa, were met within 0.4, and nine in ten within 1.1."}, "notes": ["A Grüneisen parameter is −d ln ν/d ln V, and a slope is that times the frequency over the bulk modulus, both at zero pressure and 0 K.", "In our tests, two codes' Grüneisen parameters differed by up to 0.15 for lines above 170 cm⁻¹, and mostly by up to 0.4 for those from 90 to 150, and none under 90 was compared. For a line near 90 cm⁻¹ that pressure softens fast, they were −5.9 and −4.4.", "Polar modes are taken at their transverse frequencies.", "The cell's angles change too, so the axes' changes needn't add up to the volume's.", "The values leave out spin–orbit coupling.", "The remaining notes are on the crystal's structure and ground state.", "The gap of a halide in r²SCAN+rVV10 is typically 25 to 35% too narrow, by our tests."], "structure": {"cell": {"a": 4.925, "b": 5.368, "c": 8.499, "alpha": 74.48, "beta": 89.79, "gamma": 62.98}, "sites": [["Zn", "1a", 0, 0, 0], ["Sb", "2i", 0.2621, 0.5117, 0.7331], ["F", "2i", -0.0002, 0.7324, 0.8714], ["F", "2i", 0.036, 0.2588, 0.4489], ["F", "2i", 0.068, 0.2632, 0.8011], ["F", "2i", 0.4539, 0.7454, 0.7134], ["F", "2i", 0.4595, 0.7435, 0.061], ["F", "2i", 0.4606, 0.7447, 0.3698]], "relaxed_in": "r²SCAN+rVV10", "starting_structure": "a guess, made by putting other elements into another crystal's structure, and relaxing or resizing it with learned potentials"}, "values": {"highest_mode_slope_cm-1_per_GPa": 2.2, "highest_mode_gruneisen_parameter": 0.09, "least_gruneisen_parameter_of_modes_from_50_cm-1": 0.0, "modes": [{"frequency_cm-1": 78, "symmetry": "Ag", "allowed_in": "Raman", "gruneisen_parameter": 1.9, "slope_cm-1_per_GPa": 5.3, "kinetic_energy_and_motion": "F 53%, Sb 47%"}, {"frequency_cm-1": 83, "symmetry": "Ag", "allowed_in": "Raman", "gruneisen_parameter": 1.8, "slope_cm-1_per_GPa": 5.3, "kinetic_energy_and_motion": "Sb 51%, F 49%"}, {"frequency_cm-1": 92, "symmetry": "Au", "allowed_in": "infrared", "gruneisen_parameter": 1.8, "slope_cm-1_per_GPa": 6.0, "kinetic_energy_and_motion": "F 77%, Zn 21%"}, {"frequency_cm-1": 97, "symmetry": "Ag", "allowed_in": "Raman", "gruneisen_parameter": 2.9, "slope_cm-1_per_GPa": 10.0, "kinetic_energy_and_motion": "Sb 51%, F 49%"}, {"frequency_cm-1": 103, "symmetry": "Au", "allowed_in": "infrared", "gruneisen_parameter": 2.0, "slope_cm-1_per_GPa": 7.4, "kinetic_energy_and_motion": "F 91%"}, {"frequency_cm-1": 111, "symmetry": "Au", "allowed_in": "infrared", "gruneisen_parameter": 2.3, "slope_cm-1_per_GPa": 8.9, "kinetic_energy_and_motion": "F 87%"}, {"frequency_cm-1": 126, "symmetry": "Ag", "allowed_in": "Raman", "gruneisen_parameter": 2.2, "slope_cm-1_per_GPa": 9.7, "kinetic_energy_and_motion": "F 93%"}, {"frequency_cm-1": 133, "symmetry": "Ag", "allowed_in": "Raman", "gruneisen_parameter": 1.8, "slope_cm-1_per_GPa": 8.3, "kinetic_energy_and_motion": "F 98%"}, {"frequency_cm-1": 160, "symmetry": "Au", "allowed_in": "infrared", "gruneisen_parameter": 0.2, "slope_cm-1_per_GPa": 1.0, "kinetic_energy_and_motion": "F 80%, Zn 19%"}, {"frequency_cm-1": 162, "symmetry": "Au", "allowed_in": "infrared", "gruneisen_parameter": 0.0, "slope_cm-1_per_GPa": -0.2, "kinetic_energy_and_motion": "F 53%, Zn 45%"}, {"frequency_cm-1": 167, "symmetry": "Ag", "allowed_in": "Raman", "gruneisen_parameter": 1.9, "slope_cm-1_per_GPa": 11.0, "kinetic_energy_and_motion": "F 94%"}, {"frequency_cm-1": 174, "symmetry": "Au", "allowed_in": "infrared", "gruneisen_parameter": 0.64, "slope_cm-1_per_GPa": 4.0, "kinetic_energy_and_motion": "F 64%, Zn 36%"}, {"frequency_cm-1": 189, "symmetry": "Ag", "allowed_in": "Raman", "gruneisen_parameter": 0.64, "slope_cm-1_per_GPa": 4.3, "kinetic_energy_and_motion": "F 97%"}, {"frequency_cm-1": 190, "symmetry": "Au", "allowed_in": "infrared", "gruneisen_parameter": 0.36, "slope_cm-1_per_GPa": 2.4, "kinetic_energy_and_motion": "F 71%, Zn 23%"}, {"frequency_cm-1": 202, "symmetry": "Au", "allowed_in": "infrared", "gruneisen_parameter": 0.23, "slope_cm-1_per_GPa": 1.7, "kinetic_energy_and_motion": "F 63%, Zn 22%"}, {"frequency_cm-1": 206, "symmetry": "Ag", "allowed_in": "Raman", "gruneisen_parameter": 0.92, "slope_cm-1_per_GPa": 6.8, "kinetic_energy_and_motion": "F 98%"}, {"frequency_cm-1": 216, "symmetry": "Ag", "allowed_in": "Raman", "gruneisen_parameter": 0.67, "slope_cm-1_per_GPa": 5.1, "kinetic_energy_and_motion": "F 91%"}, {"frequency_cm-1": 228, "symmetry": "Au", "allowed_in": "infrared", "gruneisen_parameter": 0.55, "slope_cm-1_per_GPa": 4.5, "kinetic_energy_and_motion": "F 87%"}, {"frequency_cm-1": 249, "symmetry": "Au", "allowed_in": "infrared", "gruneisen_parameter": 0.07, "slope_cm-1_per_GPa": 0.6, "kinetic_energy_and_motion": "F 71%, Sb 23%"}, {"frequency_cm-1": 259, "symmetry": "Au", "allowed_in": "infrared", "gruneisen_parameter": 0.19, "slope_cm-1_per_GPa": 1.8, "kinetic_energy_and_motion": "F 66%, Sb 25%"}, {"frequency_cm-1": 260, "symmetry": "Ag", "allowed_in": "Raman", "gruneisen_parameter": 0.47, "slope_cm-1_per_GPa": 4.3, "kinetic_energy_and_motion": "F 78%, Sb 22%"}, {"frequency_cm-1": 271, "symmetry": "Au", "allowed_in": "infrared", "gruneisen_parameter": 0.43, "slope_cm-1_per_GPa": 4.1, "kinetic_energy_and_motion": "F 90%"}, {"frequency_cm-1": 281, "symmetry": "Ag", "allowed_in": "Raman", "gruneisen_parameter": 0.51, "slope_cm-1_per_GPa": 5.0, "kinetic_energy_and_motion": "F 90%"}, {"frequency_cm-1": 284, "symmetry": "Ag", "allowed_in": "Raman", "gruneisen_parameter": 0.57, "slope_cm-1_per_GPa": 5.8, "kinetic_energy_and_motion": "F 87%"}, {"frequency_cm-1": 300, "symmetry": "Ag", "allowed_in": "Raman", "gruneisen_parameter": 0.65, "slope_cm-1_per_GPa": 7.0, "kinetic_energy_and_motion": "F 99%"}, {"frequency_cm-1": 303, "symmetry": "Au", "allowed_in": "infrared", "gruneisen_parameter": 0.77, "slope_cm-1_per_GPa": 8.3, "kinetic_energy_and_motion": "F 63%, Zn 25%"}, {"frequency_cm-1": 314, "symmetry": "Ag", "allowed_in": "Raman", "gruneisen_parameter": 0.6, "slope_cm-1_per_GPa": 6.6, "kinetic_energy_and_motion": "F 95%"}, {"frequency_cm-1": 324, "symmetry": "Au", "allowed_in": "infrared", "gruneisen_parameter": 0.65, "slope_cm-1_per_GPa": 7.4, "kinetic_energy_and_motion": "F 79%"}, {"frequency_cm-1": 333, "symmetry": "Ag", "allowed_in": "Raman", "gruneisen_parameter": 0.54, "slope_cm-1_per_GPa": 6.3, "kinetic_energy_and_motion": "F 89%"}, {"frequency_cm-1": 340, "symmetry": "Au", "allowed_in": "infrared", "gruneisen_parameter": 0.73, "slope_cm-1_per_GPa": 8.8, "kinetic_energy_and_motion": "F 84%"}, {"frequency_cm-1": 480, "symmetry": "Ag", "allowed_in": "Raman", "gruneisen_parameter": 0.35, "slope_cm-1_per_GPa": 5.9, "kinetic_energy_and_motion": "F 97%; stretches Sb–F"}, {"frequency_cm-1": 490, "symmetry": "Ag", "allowed_in": "Raman", "gruneisen_parameter": 0.43, "slope_cm-1_per_GPa": 7.4, "kinetic_energy_and_motion": "F 97%; stretches Sb–F"}, {"frequency_cm-1": 513, "symmetry": "Au", "allowed_in": "infrared", "gruneisen_parameter": 0.26, "slope_cm-1_per_GPa": 4.8, "kinetic_energy_and_motion": "F 97%; stretches Sb–F"}, {"frequency_cm-1": 524, "symmetry": "Au", "allowed_in": "infrared", "gruneisen_parameter": 0.34, "slope_cm-1_per_GPa": 6.4, "kinetic_energy_and_motion": "F 98%; stretches Sb–F"}, {"frequency_cm-1": 585, "symmetry": "Au", "allowed_in": "infrared", "gruneisen_parameter": 0.3, "slope_cm-1_per_GPa": 6.3, "kinetic_energy_and_motion": "F 91%; stretches Sb–F"}, {"frequency_cm-1": 628, "symmetry": "Ag", "allowed_in": "Raman", "gruneisen_parameter": 0.22, "slope_cm-1_per_GPa": 4.9, "kinetic_energy_and_motion": "F 96%; stretches Sb–F"}, {"frequency_cm-1": 676, "symmetry": "Ag", "allowed_in": "Raman", "gruneisen_parameter": 0.1, "slope_cm-1_per_GPa": 2.5, "kinetic_energy_and_motion": "F 85%; stretches Sb–F"}, {"frequency_cm-1": 678, "symmetry": "Au", "allowed_in": "infrared", "gruneisen_parameter": 0.1, "slope_cm-1_per_GPa": 2.5, "kinetic_energy_and_motion": "F 88%; stretches Sb–F"}, {"frequency_cm-1": 680, "symmetry": "Au", "allowed_in": "infrared", "gruneisen_parameter": 0.09, "slope_cm-1_per_GPa": 2.1, "kinetic_energy_and_motion": "F 86%; stretches Sb–F"}, {"frequency_cm-1": 681, "symmetry": "Ag", "allowed_in": "Raman", "gruneisen_parameter": 0.07, "slope_cm-1_per_GPa": 1.7, "kinetic_energy_and_motion": "F 84%, Sb 16%; stretches Sb–F"}, {"frequency_cm-1": 692, "symmetry": "Au", "allowed_in": "infrared", "gruneisen_parameter": 0.13, "slope_cm-1_per_GPa": 3.3, "kinetic_energy_and_motion": "F 86%; stretches Sb–F"}, {"frequency_cm-1": 707, "symmetry": "Ag", "allowed_in": "Raman", "gruneisen_parameter": 0.09, "slope_cm-1_per_GPa": 2.2, "kinetic_energy_and_motion": "F 82%, Sb 18%; stretches Sb–F"}], "bulk_modulus_GPa": 28, "percent_change_of_axes_for_1_percent_of_volume": {"a": 0.39, "b": 0.2, "c": 0.44}}, "ground_state": {"method": "r²SCAN+rVV10", "program": "dft", "energy_above_hull_meV_per_atom": 0, "magnetic_order": "none"}, "notes_on_the_results": {"notes": ["A separate calculation of its harmonic spectrum, by frozen waves, found no imaginary mode at its own wavevectors."]}, "run_times": {"this_property": ["r²SCAN+rVV10 relaxation in a fixed cell, 11 runs (15 atoms, 224 k-points): from 13 s (1 step) to 33 s (5 steps) on 16 vCPUs (AMD EPYC), summing to 4.3 min.", "r²SCAN+rVV10 finite-difference Γ-point phonons with their ground state, 3 runs (15 atoms, 60 k-points): 62 s to 2.2 min each on 16 vCPUs, summing to 4.3 min.", "Together these used 2.3 vCPU-hours."]}}